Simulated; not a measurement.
{"formula": "Cs2NaMn(CN)6", "space_group": "P2_1/c", "property": "band gap and magnetic moments under pressure", "method": {"name": "r²SCAN, from cells of slightly less and more volume with the shape and atoms relaxed, at 0 K", "program": "dft", "known_error": "In our tests of r²SCAN on nine mostly stiff crystals without moments, the gap's dE/d ln V was on average 1.0 eV from the measured one and its dE/dP 7 meV per GPa, though a soft crystal's error per GPa can be many times that, and those tests say nothing of a magnet's slopes."}, "notes": ["The remaining notes are on the crystal's structure and ground state.", "r²SCAN can choose the wrong magnetic order, or give one to a crystal that really has none."], "caution": "Some of these results are doubtful; see the notes after them.", "values": {"gap_slope_with_pressure_meV_per_GPa": -22.9, "gap_slope_with_log_volume_eV": 0.45, "least_direct_gap_slope_with_log_volume_eV": 0.45, "log_moment_slope_with_log_volume": -0.03, "hydrostatic_bulk_modulus_GPa": 19.8}, "structure": {"cell": {"a": 7.459, "b": 7.89, "c": 13.202, "beta": 124.44}, "sites": [["Cs", "4e", 0.2357, 0.0612, 0.7513], ["Na", "2a", 0, 0, 0], ["Mn", "2d", 0.5, 0, 0.5], ["C", "4e", 0.263, 0.1432, 0.4769], ["C", "4e", 0.3326, 0.7086, 0.9735], ["C", "4e", 0.372, 0.0112, 0.3234], ["N", "4e", 0.1231, 0.2288, 0.4623], ["N", "4e", 0.2337, 0.6681, 0.457], ["N", "4e", 0.2959, 0.0204, 0.2184]], "relaxed_in": "r²SCAN", "starting_structure": "a calculated one from the Materials Project"}, "ground_state": {"method": "r²SCAN", "program": "dft", "energy_above_hull_meV_per_atom": 138, "band_gap_eV": 0.71, "magnetic_order": "ferromagnetic", "kind_of_order_is_decided_in_this_method": false}, "notes_on_the_results": {"notes": ["With 2% less and more volume (steps of 0.02 in ln V), and the shape and atoms relaxed, in the same magnetic order, the pressure changes by +0.42 and −0.38 GPa, which is a bulk modulus of 19.8 GPa. Each 1% of volume changes a by 0.47%, b by 0.28% and c by 0.30%, and the angles too.", "The r²SCAN gap changes by −9 meV when squeezed and by +9 meV when stretched, so dE/d ln V is 0.45 eV and dE/dP is −22.9 meV per GPa.", "The gap stays direct, so the least direct gap has nearly the same slope.", "The integral of the spin density's size, which is 0.17 μB per atom, changes by +0.07% when squeezed and by −0.06% when stretched, so d ln m/d ln V is −0.03. The net moment doesn't change.", "A slope of under 1 eV in the volume is within the method's error, so even its sign is unsure.", "The remaining notes are on the crystal's structure and ground state.", "The magnetic order is undecided, since the lowest states are too close to rank with confidence. The spins lie 7.5 Å or more apart and hardly couple, so they would be paramagnetic at all but the lowest temperatures.", "The gap depends on the order: in r²SCAN and on the same k-points, another state, with opposed spins and no net moment, has a gap that is 0.06 eV wider.", "Without a U, the gap in r²SCAN of a compound with moments on an open d shell can be several times too narrow."]}, "run_times": {"this_property": ["r²SCAN relaxation in a fixed cell, 9 runs (32 atoms, 72 k-points, spin-polarised): from 49 s (1 step) to 2.2 min (4 steps) on 16 vCPUs, summing to 14 min.", "r²SCAN single point with band energies, 3 runs (32 atoms, 72 k-points, spin-polarised): from 49 s (bands at 48 k-points) to 63 s (bands at 39 k-points) on 16 vCPUs (AMD EPYC), summing to 2.8 min.", "Together these used 4.6 vCPU-hours."]}}